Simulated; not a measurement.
{"formula": "PbCuAsS3", "space_group": "Pmn2_1", "property": "relaxed structure and ground state", "method": {"name": "r²SCAN0", "program": "dft", "in_general": "The crystal is relaxed with density functional theory in a plane-wave PAW code, using r²SCAN0, a hybrid of r²SCAN with a quarter of exact exchange, with spin. DFT starts from a learned potential's guess (PET-MAD or PET-OMat) where that lies near the starting structure, and from the starting structure too where the guess goes far. A few collinear magnetic orders are tried wherever a moment survives, and the relaxation keeps the starting symmetry unless such an order lowers it. All this is at 0 K, for perfectly ordered crystals, without zero-point energy, spin–orbit coupling, a Hubbard U or long-range dispersion forces. Here r²SCAN relaxes each crystal first and searches its magnetic orders. r²SCAN0 then relaxes it again on a coarser k-mesh, and its energy is corrected to the usual mesh by the change that r²SCAN shows between the two. In HSE06, where we tested it, that leaves an error of about 2 meV per atom in an insulator, and up to 20 in a metal. Where both functionals give a crystal no moments and a gap of over 0.15 eV, and r²SCAN shows that the coarser mesh displaces its structure, that is corrected in the same way.", "caveats": ["Here k is in the reciprocal axes of the conventional cell. r²SCAN0 is meant for wide gaps. In our tests, those that it put under 5 eV were 0.8 eV too wide on average.", "Spin–orbit coupling, which is left out, may narrow this gap. In our tests on 186 insulators with lead, pooled over methods from PBE and r²SCAN to hybrids and G₀W₀, it took 0.3 eV off the gap in the median, and up to 1.4."]}, "values": {"volume_Å3_per_atom": 23.2, "density_g_per_cm3": 5.27, "formation_energy_eV_per_atom": -0.444, "band_gap_eV": 2.6, "least_direct_gap_eV": 2.61, "magnetic_order": "none"}, "structure": {"cell": {"a": 7.59, "b": 8.166, "c": 8.984}, "sites": [["Pb", "2a", 0, 0.044, 0], ["Pb", "2a", 0, 0.419, 0.3087], ["Cu", "4b", 0.239, 0.2298, 0.7276], ["As", "2a", 0, -0.0007, 0.4648], ["As", "2a", 0, 0.5675, 0.8799], ["S", "2a", 0, 0.2449, 0.5767], ["S", "2a", 0, 0.7174, 0.0937], ["S", "4b", 0.2242, 0.0446, 0.305], ["S", "4b", 0.2266, 0.3989, 0.9356]], "relaxed_in": "r²SCAN0", "starting_structure": "a measured one from the Crystallography Open Database", "before_relaxation": {"space_group": "Pmn2_1", "cell": {"a": 7.634, "b": 8.076, "c": 8.737}, "sites": [["Pb", "2a", 0, 0.0537, 0], ["Pb", "2a", 0, 0.421, 0.3134], ["Cu", "4b", 0.2411, 0.2257, 0.7348], ["As", "2a", 0, 0.0041, 0.4646], ["As", "2a", 0, 0.5632, 0.8809], ["S", "2a", 0, 0.2515, 0.5863], ["S", "2a", 0, 0.722, 0.0997], ["S", "4b", 0.2247, 0.0587, 0.3013], ["S", "4b", 0.2294, 0.3958, 0.9507]]}}, "measured": ["Measured at an unlisted temperature: a = 7.634 Å, b = 8.076 Å and c = 8.737 Å (Edenharter et al., Zeitschrift für Kristallographie 131, 397, 1970; COD 9008199). The relaxed volume is 3.4% larger. In the measured cell, the relaxed fractional coordinates put every atom within 0.14 Å of its measured place."], "notes_on_the_results": {"notes": ["Relaxed PbCuAsS₃: space group Pmn2_1, 24 atoms in the primitive cell, 23.20 Å³ per atom, 5.27 g/cm³", "Neighbours: Pb1 has 7 S (3 at 2.80 to 2.82 and 4 at 3.23 to 3.42 Å) and 2 Cu at 3.40 Å. Pb2 has 4 S (3 at 2.80 and 1 at 3.11 Å) [PbS₄, all to one side, with angles of 81, 85, 96 and 159°; 2 more S at 3.50 Å]. Cu has 4 S (1 at 2.27, 1 at 2.33 and 2 at 2.36 Å) and 1 Pb at 3.40 Å [CuS₄ tetrahedron, angles 103 to 115°]. As1 and As2 have 3 S at 2.24 to 2.28 Å [AsS₃ trigonal pyramid]. S1 has 1 As at 2.24 Å, 2 Cu at 2.27 Å and 1 Pb at 2.80 Å. S2 has 1 As at 2.28 Å, 2 Cu at 2.36 Å and 2 Pb at 2.80 and 3.11 Å. S3 has 1 As at 2.26 Å, 1 Cu at 2.36 Å (As–S–Cu 97°) and 2 Pb at 2.82 and 3.23 Å. S4 has 1 As at 2.26 Å, 1 Cu at 2.33 Å (As–S–Cu 102°) and 1 Pb at 2.80 Å. The shortest Cu–Cu distance is 3.63 Å and Pb–As 3.70 Å.", "Formation energy: −0.444 eV per atom, from fcc Pb (space group Fm-3m), fcc Cu (space group Fm-3m), grey As (space group R-3m) and orthorhombic S₈ (space group Fddd).", "Magnetism: no moments.", "r²SCAN had relaxed the crystal to 23.15 Å³ per atom.", "Band gap (r²SCAN0): 2.60 eV, indirect, from Γ to a point near k = (0, 0.18, 0). At their nearest, the two edges' k-points lie 0.14 Å⁻¹ apart. The least direct gap is 2.61 eV, at a point near k = (0, 0.1, 0). Spin–orbit coupling, which is left out, may narrow this gap. In our tests on 186 insulators with lead, pooled over methods from PBE and r²SCAN to hybrids and G₀W₀, it took 0.3 eV off the gap in the median, and up to 1.4. On this structure r²SCAN's gap is 1.09 eV, and its least direct gap is 1.11 eV. Here k is in the reciprocal axes of the conventional cell. r²SCAN0 is meant for wide gaps. In our tests, those that it put under 5 eV were 0.8 eV too wide on average."]}, "run_times": {"this_calculation": ["The learned potential PET-MAD, first guess at the structure, which DFT may not use (24 atoms): 19 s on 4 vCPUs (AMD EPYC).", "r²SCAN single point, 2 runs (24 atoms, 3×3×3 k-mesh): 21 s and 92 s (spin-polarised) on 4 vCPUs (AMD EPYC).", "r²SCAN single point, 2 runs (24 atoms): 14 s (72 k-points) and 36 s (128 k-points) on 16 vCPUs (AMD EPYC).", "r²SCAN relaxation (24 atoms, 3×3×3 k-mesh, 7 steps): 48 s on 16 vCPUs (AMD EPYC).", "r²SCAN0 relaxation (24 atoms, 3×3×3 k-mesh, 6 steps): 19 min on 16 vCPUs (AMD EPYC).", "r²SCAN single point with band energies, 2 runs (24 atoms, 3×3×3 k-mesh): 16 s (bands at 18 k-points) and 26 s (bands at 42 k-points) on 16 vCPUs (AMD EPYC).", "r²SCAN single point with band energies (24 atoms, 3×3×3 k-mesh, bands at 7 k-points): 34 s on 4 vCPUs (AMD EPYC).", "r²SCAN0 single point with band energies (24 atoms, 36 k-points, bands at 5 k-points): 6.9 min on 32 vCPUs (Intel Xeon).", "Together these used 9.6 vCPU-hours."]}}